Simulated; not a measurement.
{"material": "Ir in Au", "family": "solutes and stacking faults in silver and gold", "design": {"metal": "Au", "solute": "Ir"}, "subject": "A solute's effect on the intrinsic stacking fault of an fcc metal", "method": "The DFT code: r²SCAN with PAW at 420 eV and Gaussian smearing of 0.2 eV, extrapolated to none. Periodic stacks of six close-packed layers of four atoms, with and without an intrinsic fault, have their atoms relaxed in a fixed cell, on a mesh of 15×15×5 k-points, or 17×17×6 in Cu. A solute's volume comes from the stress in a cube of 108 atoms, which the learned potential PET-OMat relaxes first. It has 6×6×6 k-points, or 3×3×3 where a solute off centre leaves too little symmetry, which moved three solutes' volumes by 0.3 to 0.8 Å³. Solutes from Ti to Co, Nb to Ru and Ta to Os are given a starting spin. If PET-OMat finds that a rattle lowers any stack with the solute, all four start from its rattled minima. Those stacks, and the ones with spin in Ag or Au, have 11×11×4 k-points, or 13×13×5 in Cu.", "check_against_measurements": {"summary": "Six pure metals' faults were compared with the medians of electron microscopy's values (among them Cockayne 1971, Stobbs 1971, Jenkins 1972, Carter 1977, Mills 1989 and Balk 2001), and the ratio between two of them was about 30% off. Five solutes' slopes were 1.6 mJ/m² off for each at.%, against 2.7 for predicting no change: Sn in Ag (Ruff 1967), and in Cu, where ours were all steeper, Al (Carter 1977 and others), Mn (Phil. Mag. A 56, 161, 1987), Zn (Howie 1961) and Ge (J. Phys. Soc. Japan 18 Suppl. II, 118, 1963), the last two being single alloys of 8 to 10 at.% that we set against other studies' pure Cu. A sixth, Mg in Al (Kritzinger 1967), whose measured change is within its own error, was missed by 36. Those slopes took the pure metal as the zero. After tests in thicker stacks the third layer replaced it, and the same five are then 0.95 mJ/m² off, which is no fresh test. Differences between solutes were tested only within Cu, while nothing checks a solute in Au or the added volume.", "properties": {"slope of the stacking-fault energy": {"bar": "missed, with an error of 1.6 mJ/m² on five solutes in Cu and Ag, which is just at the bar and beats the 2.7 of predicting no change, though counting an imprecise measurement in Al would make both about 15, and the slope's zero has since been changed", "least_change_taken_as_resolved": "2.4 mJ/m² per at.%"}}}, "limits": "All is at 0 K. The solute takes the place of a metal atom and lies at random, so it doesn't gather at the fault, and whether it would dissolve or precipitate isn't tested. Each solute has six images of itself two bond lengths away in its layer, with their spins parallel. The third layer is the slope's zero, which leaves out whatever the solute does from afar, as by swelling the lattice. For six solutes in Cu, five of them picked since their third layer lay far from the pure metal's value, stacks of twelve layers gave slopes within 1.0 mJ/m² of these with their own farthest layer as the zero, and within 2.6 with the pure metal as the zero. All four slopes that were checked in Cu were 0.4 to 1.2 mJ/m² too negative, so the sign of a slope smaller than that is unsure. A solute with spin starts from one state in each cell, and no lower one is sought. In the DFT code, another start lowered the unrelaxed stack with the solute beside the fault by 0.04 to 0.06 eV for Ti in Ag, by 0.02 for V in Au, and by under 0.01 for six other pairs. There 0.01 eV is 0.4 mJ/m² in the slope, so the sign of Ti's in Ag is unsure.", "values": [{"property": "volume that one dissolved atom adds", "value": -3.824, "unit": "Å³"}, {"property": "stacking-fault energy of the pure metal", "value": 32.428, "unit": "mJ/m²"}, {"property": "slope of the stacking-fault energy", "value": 6.148, "unit": "mJ/m² per at.%"}], "report": "Au is fcc here, with a = 4.124 Å and a bulk modulus of 153 GPa.\nIn the grain, Ir (in place of one Au, 12 neighbours at 2.88 Å and the next at 4.14) changes the volume by -3.82 Å³, or -22% of one Au atom's. The learned potential PET-OMat relaxed that cell, and r²SCAN's forces on it were too small to ask for a further step.\nAt 0 K, the intrinsic stacking fault of pure Au costs 32.4 mJ/m². With Ir as a quarter of the first, second or third layer from the fault, it costs 97.0, 68.1 or 44.2. In so thin a stack the solute's images can shift all three alike, so the third is taken as the zero. A random solution has the first two's differences from it on both sides of the fault, so each at.% changes the fault's energy by +6.15 mJ/m².", "cells": [{"cell": "clean grain", "dft_version": "0.2.0", "k_mesh": [6, 6, 6], "energy_eV": -1421658.4147126144, "stress_GPa": [[-0.0061, 0.0, 0.0], [0.0, -0.0061, 0.0], [0.0, 0.0, -0.0061]], "total_site_moment_bohr_magnetons": 0.0, "start_made_by": "the ideal lattice", "start_angstrom": {"symbols": ["Au", "Au", "Au", "Au", "Au", "Au", "Au", "Au", "Au", "Au", "Au", "Au", "Au", "Au", "Au", "Au", "Au", "Au", "Au", "Au", "Au", "Au", "Au", "Au", "Au", "Au", "Au", "Au", "Au", "Au", "Au", "Au", "Au", "Au", "Au", "Au", "Au", "Au", "Au", "Au", "Au", "Au", "Au", "Au", "Au", "Au", "Au", "Au", "Au", "Au", "Au", "Au", "Au", "Au", "Au", "Au", "Au", "Au", "Au", "Au", "Au", "Au", "Au", "Au", "Au", "Au", "Au", "Au", "Au", "Au", "Au", "Au", "Au", "Au", "Au", "Au", "Au", "Au", "Au", "Au", "Au", "Au", "Au", "Au", "Au", "Au", "Au", "Au", "Au", "Au", "Au", "Au", "Au", "Au", "Au", "Au", "Au", "Au", "Au", "Au", "Au", "Au", "Au", "Au", "Au", "Au", "Au", "Au"], "cell": [[12.3729, 0.0, 0.0], [0.0, 12.3729, 0.0], [0.0, 0.0, 12.3729]], "positions": [[0.0, 0.0, 0.0], [0.0, 2.06215, 2.06215], [2.06215, 0.0, 2.06215], [2.06215, 2.06215, 0.0], [0.0, 0.0, 4.1243], [0.0, 2.06215, 6.18645], [2.06215, 0.0, 6.18645], [2.06215, 2.06215, 4.1243], [0.0, 0.0, 8.2486], [0.0, 2.06215, 10.31075], [2.06215, 0.0, 10.31075], [2.06215, 2.06215, 8.2486], [0.0, 4.1243, 0.0], [0.0, 6.18645, 2.06215], [2.06215, 4.1243, 2.06215], [2.06215, 6.18645, 0.0], [0.0, 4.1243, 4.1243], [0.0, 6.18645, 6.18645], [2.06215, 4.1243, 6.18645], [2.06215, 6.18645, 4.1243], [0.0, 4.1243, 8.2486], [0.0, 6.18645, 10.31075], [2.06215, 4.1243, 10.31075], [2.06215, 6.18645, 8.2486], [0.0, 8.2486, 0.0], [0.0, 10.31075, 2.06215], [2.06215, 8.2486, 2.06215], [2.06215, 10.31075, 0.0], [0.0, 8.2486, 4.1243], [0.0, 10.31075, 6.18645], [2.06215, 8.2486, 6.18645], [2.06215, 10.31075, 4.1243], [0.0, 8.2486, 8.2486], [0.0, 10.31075, 10.31075], [2.06215, 8.2486, 10.31075], [2.06215, 10.31075, 8.2486], [4.1243, 0.0, 0.0], [4.1243, 2.06215, 2.06215], [6.18645, 0.0, 2.06215], [6.18645, 2.06215, 0.0], [4.1243, 0.0, 4.1243], [4.1243, 2.06215, 6.18645], [6.18645, 0.0, 6.18645], [6.18645, 2.06215, 4.1243], [4.1243, 0.0, 8.2486], [4.1243, 2.06215, 10.31075], [6.18645, 0.0, 10.31075], [6.18645, 2.06215, 8.2486], [4.1243, 4.1243, 0.0], [4.1243, 6.18645, 2.06215], [6.18645, 4.1243, 2.06215], [6.18645, 6.18645, 0.0], [4.1243, 4.1243, 4.1243], [4.1243, 6.18645, 6.18645], [6.18645, 4.1243, 6.18645], [6.18645, 6.18645, 4.1243], [4.1243, 4.1243, 8.2486], [4.1243, 6.18645, 10.31075], [6.18645, 4.1243, 10.31075], [6.18645, 6.18645, 8.2486], [4.1243, 8.2486, 0.0], [4.1243, 10.31075, 2.06215], [6.18645, 8.2486, 2.06215], [6.18645, 10.31075, 0.0], [4.1243, 8.2486, 4.1243], [4.1243, 10.31075, 6.18645], [6.18645, 8.2486, 6.18645], [6.18645, 10.31075, 4.1243], [4.1243, 8.2486, 8.2486], [4.1243, 10.31075, 10.31075], [6.18645, 8.2486, 10.31075], [6.18645, 10.31075, 8.2486], [8.2486, 0.0, 0.0], [8.2486, 2.06215, 2.06215], [10.31075, 0.0, 2.06215], [10.31075, 2.06215, 0.0], [8.2486, 0.0, 4.1243], [8.2486, 2.06215, 6.18645], [10.31075, 0.0, 6.18645], [10.31075, 2.06215, 4.1243], [8.2486, 0.0, 8.2486], [8.2486, 2.06215, 10.31075], [10.31075, 0.0, 10.31075], [10.31075, 2.06215, 8.2486], [8.2486, 4.1243, 0.0], [8.2486, 6.18645, 2.06215], [10.31075, 4.1243, 2.06215], [10.31075, 6.18645, 0.0], [8.2486, 4.1243, 4.1243], [8.2486, 6.18645, 6.18645], [10.31075, 4.1243, 6.18645], [10.31075, 6.18645, 4.1243], [8.2486, 4.1243, 8.2486], [8.2486, 6.18645, 10.31075], [10.31075, 4.1243, 10.31075], [10.31075, 6.18645, 8.2486], [8.2486, 8.2486, 0.0], [8.2486, 10.31075, 2.06215], [10.31075, 8.2486, 2.06215], [10.31075, 10.31075, 0.0], [8.2486, 8.2486, 4.1243], [8.2486, 10.31075, 6.18645], [10.31075, 8.2486, 6.18645], [10.31075, 10.31075, 4.1243], [8.2486, 8.2486, 8.2486], [8.2486, 10.31075, 10.31075], [10.31075, 8.2486, 10.31075], [10.31075, 10.31075, 8.2486]]}, "relaxed_by_dft_angstrom": {"symbols": ["Au", "Au", "Au", "Au", "Au", "Au", "Au", "Au", "Au", "Au", "Au", "Au", "Au", "Au", "Au", "Au", "Au", "Au", "Au", "Au", "Au", "Au", "Au", "Au", "Au", "Au", "Au", "Au", "Au", "Au", "Au", "Au", "Au", "Au", "Au", "Au", "Au", "Au", "Au", "Au", "Au", "Au", "Au", "Au", "Au", "Au", "Au", "Au", "Au", "Au", "Au", "Au", "Au", "Au", "Au", "Au", "Au", "Au", "Au", "Au", "Au", "Au", "Au", "Au", "Au", "Au", "Au", "Au", "Au", "Au", "Au", "Au", "Au", "Au", "Au", "Au", "Au", "Au", "Au", "Au", "Au", "Au", "Au", "Au", "Au", "Au", "Au", "Au", "Au", "Au", "Au", "Au", "Au", "Au", "Au", "Au", "Au", "Au", "Au", "Au", "Au", "Au", "Au", "Au", "Au", "Au", "Au", "Au"], "cell": [[12.3729, 0.0, 0.0], [0.0, 12.3729, 0.0], [0.0, 0.0, 12.3729]], "positions": [[0.0, 0.0, 0.0], [0.0, 2.06215, 2.06215], [2.06215, 0.0, 2.06215], [2.06215, 2.06215, 0.0], [0.0, 0.0, 4.1243], [0.0, 2.06215, 6.18645], [2.06215, 0.0, 6.18645], [2.06215, 2.06215, 4.1243], [0.0, 0.0, 8.2486], [0.0, 2.06215, 10.31075], [2.06215, 0.0, 10.31075], [2.06215, 2.06215, 8.2486], [0.0, 4.1243, 0.0], [0.0, 6.18645, 2.06215], [2.06215, 4.1243, 2.06215], [2.06215, 6.18645, 0.0], [0.0, 4.1243, 4.1243], [0.0, 6.18645, 6.18645], [2.06215, 4.1243, 6.18645], [2.06215, 6.18645, 4.1243], [0.0, 4.1243, 8.2486], [0.0, 6.18645, 10.31075], [2.06215, 4.1243, 10.31075], [2.06215, 6.18645, 8.2486], [0.0, 8.2486, 0.0], [0.0, 10.31075, 2.06215], [2.06215, 8.2486, 2.06215], [2.06215, 10.31075, 0.0], [0.0, 8.2486, 4.1243], [0.0, 10.31075, 6.18645], [2.06215, 8.2486, 6.18645], [2.06215, 10.31075, 4.1243], [0.0, 8.2486, 8.2486], [0.0, 10.31075, 10.31075], [2.06215, 8.2486, 10.31075], [2.06215, 10.31075, 8.2486], [4.1243, 0.0, 0.0], [4.1243, 2.06215, 2.06215], [6.18645, 0.0, 2.06215], [6.18645, 2.06215, 0.0], [4.1243, 0.0, 4.1243], [4.1243, 2.06215, 6.18645], [6.18645, 0.0, 6.18645], [6.18645, 2.06215, 4.1243], [4.1243, 0.0, 8.2486], [4.1243, 2.06215, 10.31075], [6.18645, 0.0, 10.31075], [6.18645, 2.06215, 8.2486], [4.1243, 4.1243, 0.0], [4.1243, 6.18645, 2.06215], [6.18645, 4.1243, 2.06215], [6.18645, 6.18645, 0.0], [4.1243, 4.1243, 4.1243], [4.1243, 6.18645, 6.18645], [6.18645, 4.1243, 6.18645], [6.18645, 6.18645, 4.1243], [4.1243, 4.1243, 8.2486], [4.1243, 6.18645, 10.31075], [6.18645, 4.1243, 10.31075], [6.18645, 6.18645, 8.2486], [4.1243, 8.2486, 0.0], [4.1243, 10.31075, 2.06215], [6.18645, 8.2486, 2.06215], [6.18645, 10.31075, 0.0], [4.1243, 8.2486, 4.1243], [4.1243, 10.31075, 6.18645], [6.18645, 8.2486, 6.18645], [6.18645, 10.31075, 4.1243], [4.1243, 8.2486, 8.2486], [4.1243, 10.31075, 10.31075], [6.18645, 8.2486, 10.31075], [6.18645, 10.31075, 8.2486], [8.2486, 0.0, 0.0], [8.2486, 2.06215, 2.06215], [10.31075, 0.0, 2.06215], [10.31075, 2.06215, 0.0], [8.2486, 0.0, 4.1243], [8.2486, 2.06215, 6.18645], [10.31075, 0.0, 6.18645], [10.31075, 2.06215, 4.1243], [8.2486, 0.0, 8.2486], [8.2486, 2.06215, 10.31075], [10.31075, 0.0, 10.31075], [10.31075, 2.06215, 8.2486], [8.2486, 4.1243, 0.0], [8.2486, 6.18645, 2.06215], [10.31075, 4.1243, 2.06215], [10.31075, 6.18645, 0.0], [8.2486, 4.1243, 4.1243], [8.2486, 6.18645, 6.18645], [10.31075, 4.1243, 6.18645], [10.31075, 6.18645, 4.1243], [8.2486, 4.1243, 8.2486], [8.2486, 6.18645, 10.31075], [10.31075, 4.1243, 10.31075], [10.31075, 6.18645, 8.2486], [8.2486, 8.2486, 0.0], [8.2486, 10.31075, 2.06215], [10.31075, 8.2486, 2.06215], [10.31075, 10.31075, 0.0], [8.2486, 8.2486, 4.1243], [8.2486, 10.31075, 6.18645], [10.31075, 8.2486, 6.18645], [10.31075, 10.31075, 4.1243], [8.2486, 8.2486, 8.2486], [8.2486, 10.31075, 10.31075], [10.31075, 8.2486, 10.31075], [10.31075, 10.31075, 8.2486]]}}, {"cell": "grain with one Ir", "site": "in place of one Au, 12 neighbours at 2.88 Å and the next at 4.14", "energy_from_the_grain_eV": 0.0, "k_mesh": [6, 6, 6], "energy_eV": -1420442.3387468965, "stress_GPa": [[0.3024, -0.0, -0.0], [-0.0, 0.3024, -0.0], [-0.0, -0.0, 0.3024]], "total_site_moment_bohr_magnetons": 0.0, "start_made_by": "relaxation in the learned potential PET-OMat", "start_angstrom": {"symbols": ["Ir", "Au", "Au", "Au", "Au", "Au", "Au", "Au", "Au", "Au", "Au", "Au", "Au", "Au", "Au", "Au", "Au", "Au", "Au", "Au", "Au", "Au", "Au", "Au", "Au", "Au", "Au", "Au", "Au", "Au", "Au", "Au", "Au", "Au", "Au", "Au", "Au", "Au", "Au", "Au", "Au", "Au", "Au", "Au", "Au", "Au", "Au", "Au", "Au", "Au", "Au", "Au", "Au", "Au", "Au", "Au", "Au", "Au", "Au", "Au", "Au", "Au", "Au", "Au", "Au", "Au", "Au", "Au", "Au", "Au", "Au", "Au", "Au", "Au", "Au", "Au", "Au", "Au", "Au", "Au", "Au", "Au", "Au", "Au", "Au", "Au", "Au", "Au", "Au", "Au", "Au", "Au", "Au", "Au", "Au", "Au", "Au", "Au", "Au", "Au", "Au", "Au", "Au", "Au", "Au", "Au", "Au", "Au"], "cell": [[12.3729, 0.0, 0.0], [0.0, 12.3729, 0.0], [0.0, 0.0, 12.3729]], "positions": [[0.001141, 0.002503, 0.005775], [0.001141, 2.036853, 2.040125], [2.035492, 0.002503, 2.040125], [2.035492, 2.036853, 0.005775], [0.001141, 0.002503, 4.15024], [0.001141, 2.071921, 6.192225], [2.07056, 0.002503, 6.192225], [2.058859, 2.06022, 4.124567], [0.001141, 0.002503, 8.23421], [0.001141, 2.036853, 10.344325], [2.035492, 0.002503, 10.344325], [2.058859, 2.06022, 8.259883], [0.001141, 4.146968, 0.005775], [0.001141, 6.188953, 2.075193], [2.058859, 4.121295, 2.063492], [2.07056, 6.188953, 0.005775], [0.001141, 4.110509, 4.113781], [0.001141, 6.188953, 6.192225], [2.060731, 4.126987, 6.192225], [2.060731, 6.188953, 4.130259], [0.001141, 4.110509, 8.270669], [0.001141, 6.188953, 10.309257], [2.058859, 4.121295, 10.320958], [2.060731, 6.188953, 8.254191], [0.001141, 8.230938, 0.005775], [0.001141, 10.341053, 2.040125], [2.058859, 8.256611, 2.063492], [2.035492, 10.341053, 0.005775], [0.001141, 8.267397, 4.113781], [0.001141, 10.305985, 6.192225], [2.060731, 8.250919, 6.192225], [2.058859, 10.317686, 4.124567], [0.001141, 8.267397, 8.270669], [0.001141, 10.341053, 10.344325], [2.058859, 8.256611, 10.320958], [2.058859, 10.317686, 8.259883], [4.145606, 0.002503, 0.005775], [4.119933, 2.06022, 2.063492], [6.187591, 0.002503, 2.075193], [6.187591, 2.071921, 0.005775], [4.109147, 0.002503, 4.113781], [4.125625, 2.062093, 6.192225], [6.187591, 0.002503, 6.192225], [6.187591, 2.062093, 4.130259], [4.109147, 0.002503, 8.270669], [4.119933, 2.06022, 10.320958], [6.187591, 0.002503, 10.309257], [6.187591, 2.062093, 8.254191], [4.109147, 4.110509, 0.005775], [4.125625, 6.188953, 2.065365], [6.187591, 4.126987, 2.065365], [6.187591, 6.188953, 0.005775], [4.122689, 4.12405, 4.127322], [4.124623, 6.188953, 6.192225], [6.187591, 4.125985, 6.192225], [6.187591, 6.188953, 4.129257], [4.122689, 4.12405, 8.257128], [4.125625, 6.188953, 10.319086], [6.187591, 4.126987, 10.319086], [6.187591, 6.188953, 8.255193], [4.109147, 8.267397, 0.005775], [4.119933, 10.317686, 2.063492], [6.187591, 8.250919, 2.065365], [6.187591, 10.305985, 0.005775], [4.122689, 8.253856, 4.127322], [4.125625, 10.315814, 6.192225], [6.187591, 8.251921, 6.192225], [6.187591, 10.315814, 4.130259], [4.122689, 8.253856, 8.257128], [4.119933, 10.317686, 10.320958], [6.187591, 8.250919, 10.319086], [6.187591, 10.315814, 8.254191], [8.229577, 0.002503, 0.005775], [8.255249, 2.06022, 2.063492], [10.339691, 0.002503, 2.040125], [10.339691, 2.036853, 0.005775], [8.266036, 0.002503, 4.113781], [8.249558, 2.062093, 6.192225], [10.304623, 0.002503, 6.192225], [10.316324, 2.06022, 4.124567], [8.266036, 0.002503, 8.270669], [8.255249, 2.06022, 10.320958], [10.339691, 0.002503, 10.344325], [10.316324, 2.06022, 8.259883], [8.266036, 4.110509, 0.005775], [8.249558, 6.188953, 2.065365], [10.316324, 4.121295, 2.063492], [10.304623, 6.188953, 0.005775], [8.252494, 4.12405, 4.127322], [8.250559, 6.188953, 6.192225], [10.314452, 4.126987, 6.192225], [10.314452, 6.188953, 4.130259], [8.252494, 4.12405, 8.257128], [8.249558, 6.188953, 10.319086], [10.316324, 4.121295, 10.320958], [10.314452, 6.188953, 8.254191], [8.266036, 8.267397, 0.005775], [8.255249, 10.317686, 2.063492], [10.316324, 8.256611, 2.063492], [10.339691, 10.341053, 0.005775], [8.252494, 8.253856, 4.127322], [8.249558, 10.315814, 6.192225], [10.314452, 8.250919, 6.192225], [10.316324, 10.317686, 4.124567], [8.252494, 8.253856, 8.257128], [8.255249, 10.317686, 10.320958], [10.316324, 8.256611, 10.320958], [10.316324, 10.317686, 8.259883]]}, "relaxed_by_dft_angstrom": {"symbols": ["Ir", "Au", "Au", "Au", "Au", "Au", "Au", "Au", "Au", "Au", "Au", "Au", "Au", "Au", "Au", "Au", "Au", "Au", "Au", "Au", "Au", "Au", "Au", "Au", "Au", "Au", "Au", "Au", "Au", "Au", "Au", "Au", "Au", "Au", "Au", "Au", "Au", "Au", "Au", "Au", "Au", "Au", "Au", "Au", "Au", "Au", "Au", "Au", "Au", "Au", "Au", "Au", "Au", "Au", "Au", "Au", "Au", "Au", "Au", "Au", "Au", "Au", "Au", "Au", "Au", "Au", "Au", "Au", "Au", "Au", "Au", "Au", "Au", "Au", "Au", "Au", "Au", "Au", "Au", "Au", "Au", "Au", "Au", "Au", "Au", "Au", "Au", "Au", "Au", "Au", "Au", "Au", "Au", "Au", "Au", "Au", "Au", "Au", "Au", "Au", "Au", "Au", "Au", "Au", "Au", "Au", "Au", "Au"], "cell": [[12.3729, 0.0, 0.0], [0.0, 12.3729, 0.0], [0.0, 0.0, 12.3729]], "positions": [[0.001141, 0.002503, 0.005775], [0.001141, 2.036853, 2.040125], [2.035491, 0.002503, 2.040125], [2.035491, 2.036853, 0.005775], [0.001141, 0.002503, 4.15024], [0.001141, 2.071921, 6.192225], [2.070559, 0.002503, 6.192225], [2.058858, 2.06022, 4.124567], [0.001141, 0.002503, 8.23421], [0.001141, 2.036853, 10.344325], [2.035491, 0.002503, 10.344325], [2.058858, 2.06022, 8.259883], [0.001141, 4.146968, 0.005775], [0.001141, 6.188953, 2.075193], [2.058858, 4.121295, 2.063492], [2.070559, 6.188953, 0.005775], [0.001141, 4.110509, 4.113781], [0.001141, 6.188953, 6.192225], [2.060731, 4.126987, 6.192225], [2.060731, 6.188953, 4.130259], [0.001141, 4.110509, 8.270669], [0.001141, 6.188953, 10.309257], [2.058858, 4.121295, 10.320958], [2.060731, 6.188953, 8.254191], [0.001141, 8.230938, 0.005775], [0.001141, 10.341053, 2.040125], [2.058858, 8.256611, 2.063492], [2.035491, 10.341053, 0.005775], [0.001141, 8.267397, 4.113781], [0.001141, 10.305985, 6.192225], [2.060731, 8.250919, 6.192225], [2.058858, 10.317686, 4.124567], [0.001141, 8.267397, 8.270669], [0.001141, 10.341053, 10.344325], [2.058858, 8.256611, 10.320958], [2.058858, 10.317686, 8.259883], [4.145606, 0.002503, 0.005775], [4.119933, 2.06022, 2.063492], [6.187591, 0.002503, 2.075193], [6.187591, 2.071921, 0.005775], [4.109147, 0.002503, 4.113781], [4.125625, 2.062093, 6.192225], [6.187591, 0.002503, 6.192225], [6.187591, 2.062093, 4.130259], [4.109147, 0.002503, 8.270669], [4.119933, 2.06022, 10.320958], [6.187591, 0.002503, 10.309257], [6.187591, 2.062093, 8.254191], [4.109147, 4.110509, 0.005775], [4.125625, 6.188953, 2.065365], [6.187591, 4.126987, 2.065365], [6.187591, 6.188953, 0.005775], [4.122688, 4.12405, 4.127322], [4.124623, 6.188953, 6.192225], [6.187591, 4.125985, 6.192225], [6.187591, 6.188953, 4.129257], [4.122688, 4.12405, 8.257128], [4.125625, 6.188953, 10.319086], [6.187591, 4.126987, 10.319086], [6.187591, 6.188953, 8.255193], [4.109147, 8.267397, 0.005775], [4.119933, 10.317686, 2.063492], [6.187591, 8.250919, 2.065365], [6.187591, 10.305985, 0.005775], [4.122688, 8.253856, 4.127322], [4.125625, 10.315814, 6.192225], [6.187591, 8.251921, 6.192225], [6.187591, 10.315814, 4.130259], [4.122688, 8.253856, 8.257128], [4.119933, 10.317686, 10.320958], [6.187591, 8.250919, 10.319086], [6.187591, 10.315814, 8.254191], [8.229576, 0.002503, 0.005775], [8.255249, 2.06022, 2.063492], [10.339691, 0.002503, 2.040125], [10.339691, 2.036853, 0.005775], [8.266035, 0.002503, 4.113781], [8.249557, 2.062093, 6.192225], [10.304623, 0.002503, 6.192225], [10.316324, 2.06022, 4.124567], [8.266035, 0.002503, 8.270669], [8.255249, 2.06022, 10.320958], [10.339691, 0.002503, 10.344325], [10.316324, 2.06022, 8.259883], [8.266035, 4.110509, 0.005775], [8.249557, 6.188953, 2.065365], [10.316324, 4.121295, 2.063492], [10.304623, 6.188953, 0.005775], [8.252494, 4.12405, 4.127322], [8.250559, 6.188953, 6.192225], [10.314452, 4.126987, 6.192225], [10.314452, 6.188953, 4.130259], [8.252494, 4.12405, 8.257128], [8.249557, 6.188953, 10.319086], [10.316324, 4.121295, 10.320958], [10.314452, 6.188953, 8.254191], [8.266035, 8.267397, 0.005775], [8.255249, 10.317686, 2.063492], [10.316324, 8.256611, 2.063492], [10.339691, 10.341053, 0.005775], [8.252494, 8.253856, 4.127322], [8.249557, 10.315814, 6.192225], [10.314452, 8.250919, 6.192225], [10.316324, 10.317686, 4.124567], [8.252494, 8.253856, 8.257128], [8.255249, 10.317686, 10.320958], [10.316324, 8.256611, 10.320958], [10.316324, 10.317686, 8.259883]]}}, {"cell": "close-packed stack, pure, with no fault", "dft_version": "0.2.0", "k_mesh": [15, 15, 5], "energy_eV": -315924.10330173257, "stress_GPa": [[-0.015, 0.0, -0.0], [0.0, -0.015, -0.0], [-0.0, -0.0, -0.097]], "total_site_moment_bohr_magnetons": 0.0, "start_made_by": "the ideal lattice", "start_angstrom": {"symbols": ["Au", "Au", "Au", "Au", "Au", "Au", "Au", "Au", "Au", "Au", "Au", "Au", "Au", "Au", "Au", "Au", "Au", "Au", "Au", "Au", "Au", "Au", "Au", "Au"], "cell": [[5.832217, -0.0, -0.0], [2.916108, 5.050848, -0.0], [0.0, -0.0, 14.285955]], "positions": [[0.0, 0.0, 0.0], [1.458054, 2.525424, -0.0], [2.916108, -0.0, -0.0], [4.374163, 2.525424, -0.0], [1.458054, 0.841808, 2.380993], [2.916108, 3.367232, 2.380993], [4.374163, 0.841808, 2.380993], [5.832217, 3.367232, 2.380993], [2.916108, 1.683616, 4.761985], [4.374163, 4.20904, 4.761985], [5.832217, 1.683616, 4.761985], [7.290271, 4.20904, 4.761985], [4.374163, 2.525424, 7.142978], [2.916108, -0.0, 7.142978], [1.458054, 2.525424, 7.142978], [-0.0, -0.0, 7.142978], [5.832217, 3.367232, 9.52397], [4.374163, 0.841808, 9.52397], [2.916108, 3.367232, 9.52397], [1.458054, 0.841808, 9.52397], [7.290271, 4.20904, 11.904963], [5.832217, 1.683616, 11.904963], [4.374163, 4.20904, 11.904963], [2.916108, 1.683616, 11.904963]]}, "relaxed_by_dft_angstrom": {"symbols": ["Au", "Au", "Au", "Au", "Au", "Au", "Au", "Au", "Au", "Au", "Au", "Au", "Au", "Au", "Au", "Au", "Au", "Au", "Au", "Au", "Au", "Au", "Au", "Au"], "cell": [[5.832217, 0.0, 0.0], [2.916108, 5.050848, 0.0], [0.0, 0.0, 14.285955]], "positions": [[0.0, 0.0, 0.0], [1.458054, 2.525424, 0.0], [2.916109, 0.0, 0.0], [4.374163, 2.525424, 0.0], [1.458054, 0.841808, 2.380993], [2.916108, 3.367232, 2.380993], [4.374163, 0.841808, 2.380993], [5.832217, 3.367232, 2.380993], [2.916108, 1.683616, 4.761985], [4.374162, 4.20904, 4.761985], [5.832217, 1.683616, 4.761985], [7.290271, 4.20904, 4.761985], [4.374163, 2.525424, 7.142978], [2.916109, 0.0, 7.142978], [1.458054, 2.525424, 7.142978], [0.0, 0.0, 7.142978], [5.832217, 3.367232, 9.52397], [4.374163, 0.841808, 9.52397], [2.916108, 3.367232, 9.52397], [1.458054, 0.841808, 9.52397], [7.290271, 4.20904, 11.904963], [5.832217, 1.683616, 11.904963], [4.374162, 4.20904, 11.904963], [2.916108, 1.683616, 11.904963]]}}, {"cell": "close-packed stack, pure, with a fault", "dft_version": "0.2.0", "k_mesh": [15, 15, 5], "energy_eV": -315924.04367956345, "stress_GPa": [[0.1428, 0.0055, 0.0061], [0.0055, 0.1492, -0.0035], [0.0061, -0.0035, -0.6227]], "total_site_moment_bohr_magnetons": 0.0, "start_made_by": "the ideal lattice", "start_angstrom": {"symbols": ["Au", "Au", "Au", "Au", "Au", "Au", "Au", "Au", "Au", "Au", "Au", "Au", "Au", "Au", "Au", "Au", "Au", "Au", "Au", "Au", "Au", "Au", "Au", "Au"], "cell": [[5.832217, -0.0, -0.0], [2.916108, 5.050848, -0.0], [-1.458054, 0.841808, 14.285955]], "positions": [[0.0, 0.0, 0.0], [1.458054, 2.525424, -0.0], [2.916108, -0.0, -0.0], [4.374163, 2.525424, -0.0], [1.458054, 0.841808, 2.380993], [2.916108, 3.367232, 2.380993], [4.374163, 0.841808, 2.380993], [5.832217, 3.367232, 2.380993], [2.916108, 1.683616, 4.761985], [4.374163, 4.20904, 4.761985], [5.832217, 1.683616, 4.761985], [7.290271, 4.20904, 4.761985], [4.374163, 2.525424, 7.142978], [5.832217, 5.050848, 7.142978], [1.458054, 2.525424, 7.142978], [2.916108, 5.050848, 7.142978], [5.832217, 3.367232, 9.52397], [4.374163, 0.841808, 9.52397], [2.916108, 3.367232, 9.52397], [1.458054, 0.841808, 9.52397], [1.458054, 4.20904, 11.904963], [0.0, 1.683616, 11.904963], [4.374163, 4.20904, 11.904963], [2.916108, 1.683616, 11.904963]]}, "relaxed_by_dft_angstrom": {"symbols": ["Au", "Au", "Au", "Au", "Au", "Au", "Au", "Au", "Au", "Au", "Au", "Au", "Au", "Au", "Au", "Au", "Au", "Au", "Au", "Au", "Au", "Au", "Au", "Au"], "cell": [[5.832217, 0.0, 0.0], [2.916108, 5.050848, 0.0], [-1.458054, 0.841808, 14.285955]], "positions": [[-7.6e-05, 4.4e-05, 0.008715], [1.457978, 2.525468, 0.008715], [2.916033, 4.4e-05, 0.008715], [4.374087, 2.525468, 0.008715], [1.45807, 0.841799, 2.394103], [2.916124, 3.367223, 2.394103], [4.374178, 0.841799, 2.394103], [5.832232, 3.367223, 2.394103], [2.916099, 1.683621, 4.766628], [4.374153, 4.209045, 4.766628], [5.832208, 1.683621, 4.766628], [7.290262, 4.209045, 4.766628], [4.374172, 2.525419, 7.138335], [5.832226, 5.050843, 7.138335], [1.458063, 2.525419, 7.138335], [2.916117, 5.050843, 7.138335], [5.832201, 3.367241, 9.51086], [4.374147, 0.841817, 9.51086], [2.916093, 3.367241, 9.51086], [1.458039, 0.841817, 9.51086], [1.45813, 4.208996, 11.896248], [7.6e-05, 1.683572, 11.896248], [4.374238, 4.208996, 11.896248], [2.916184, 1.683572, 11.896248]]}}, {"cell": "close-packed stack, one Ir, with no fault", "k_mesh": [15, 15, 5], "energy_eV": -314708.0122041114, "stress_GPa": [[-0.118, -0.0, -0.0], [-0.0, -0.118, -0.0], [-0.0, -0.0, 0.2737]], "total_site_moment_bohr_magnetons": 0.0, "start_made_by": "the ideal lattice", "start_angstrom": {"symbols": ["Ir", "Au", "Au", "Au", "Au", "Au", "Au", "Au", "Au", "Au", "Au", "Au", "Au", "Au", "Au", "Au", "Au", "Au", "Au", "Au", "Au", "Au", "Au", "Au"], "cell": [[5.815246, 0.0, 0.0], [2.907623, 5.036151, 0.0], [0.0, 0.0, 14.244386]], "positions": [[0.0, 0.0, 0.0], [1.453812, 2.518075, 0.0], [2.907623, 0.0, 0.0], [4.361435, 2.518075, 0.0], [1.453812, 0.839358, 2.374064], [2.907623, 3.357434, 2.374064], [4.361435, 0.839358, 2.374064], [5.815246, 3.357434, 2.374064], [2.907623, 1.678717, 4.748129], [4.361435, 4.196792, 4.748129], [5.815246, 1.678717, 4.748129], [7.269058, 4.196792, 4.748129], [4.361435, 2.518075, 7.122193], [2.907623, 0.0, 7.122193], [1.453812, 2.518075, 7.122193], [-0.0, 0.0, 7.122193], [5.815246, 3.357434, 9.496257], [4.361435, 0.839358, 9.496257], [2.907623, 3.357434, 9.496257], [1.453812, 0.839358, 9.496257], [7.269058, 4.196792, 11.870322], [5.815246, 1.678717, 11.870322], [4.361435, 4.196792, 11.870322], [2.907623, 1.678717, 11.870322]]}, "relaxed_by_dft_angstrom": {"symbols": ["Ir", "Au", "Au", "Au", "Au", "Au", "Au", "Au", "Au", "Au", "Au", "Au", "Au", "Au", "Au", "Au", "Au", "Au", "Au", "Au", "Au", "Au", "Au", "Au"], "cell": [[5.815246, 0.0, 0.0], [2.907623, 5.036151, 0.0], [0.0, 0.0, 14.244386]], "positions": [[0.0, -0.0, 0.0], [1.453812, 2.518075, -0.0], [2.907623, -0.0, -0.0], [4.361435, 2.518075, -0.0], [1.437846, 0.83014, 2.318229], [2.907623, 3.37587, 2.318229], [4.377401, 0.83014, 2.318229], [5.815246, 3.357434, 2.402166], [2.907623, 1.678717, 4.680583], [4.356862, 4.199432, 4.739493], [5.815246, 1.673437, 4.739493], [7.27363, 4.199432, 4.739493], [4.361435, 2.518075, 7.122193], [2.907623, -0.0, 7.122193], [1.453812, 2.518075, 7.122193], [0.0, -0.0, 7.122193], [5.815246, 3.357434, 9.563803], [4.366007, 0.836718, 9.504893], [2.907623, 3.362714, 9.504893], [1.449239, 0.836718, 9.504893], [7.285024, 4.20601, 11.926157], [5.815246, 1.660281, 11.926157], [4.345469, 4.20601, 11.926157], [2.907623, 1.678717, 11.84222]]}}, {"cell": "close-packed stack, one Ir in layer 1 from a fault", "k_mesh": [15, 15, 5], "energy_eV": -314707.8348281087, "stress_GPa": [[0.0276, -0.0144, -0.1209], [-0.0144, 0.0109, 0.0698], [-0.1209, 0.0698, -0.349]], "total_site_moment_bohr_magnetons": 0.0, "start_made_by": "the ideal lattice", "start_angstrom": {"symbols": ["Ir", "Au", "Au", "Au", "Au", "Au", "Au", "Au", "Au", "Au", "Au", "Au", "Au", "Au", "Au", "Au", "Au", "Au", "Au", "Au", "Au", "Au", "Au", "Au"], "cell": [[5.815246, 0.0, 0.0], [2.907623, 5.036151, 0.0], [-1.453812, 0.839358, 14.244386]], "positions": [[0.0, 0.0, 0.0], [1.453812, 2.518075, 0.0], [2.907623, 0.0, 0.0], [4.361435, 2.518075, 0.0], [1.453812, 0.839358, 2.374064], [2.907623, 3.357434, 2.374064], [4.361435, 0.839358, 2.374064], [5.815246, 3.357434, 2.374064], [2.907623, 1.678717, 4.748129], [4.361435, 4.196792, 4.748129], [5.815246, 1.678717, 4.748129], [7.269058, 4.196792, 4.748129], [4.361435, 2.518075, 7.122193], [5.815246, 5.036151, 7.122193], [1.453812, 2.518075, 7.122193], [2.907623, 5.036151, 7.122193], [5.815246, 3.357434, 9.496257], [4.361435, 0.839358, 9.496257], [2.907623, 3.357434, 9.496257], [1.453812, 0.839358, 9.496257], [1.453812, 4.196792, 11.870322], [0.0, 1.678717, 11.870322], [4.361435, 4.196792, 11.870322], [2.907623, 1.678717, 11.870322]]}, "relaxed_by_dft_angstrom": {"symbols": ["Ir", "Au", "Au", "Au", "Au", "Au", "Au", "Au", "Au", "Au", "Au", "Au", "Au", "Au", "Au", "Au", "Au", "Au", "Au", "Au", "Au", "Au", "Au", "Au"], "cell": [[5.815246, 0.0, 0.0], [2.907623, 5.036151, 0.0], [-1.453812, 0.839358, 14.244386]], "positions": [[-0.001123, 0.000648, 0.020363], [1.444424, 2.523496, 0.007922], [2.906312, -0.008556, 0.005943], [4.368189, 2.523489, 0.005943], [1.438056, 0.83136, 2.336839], [2.906672, 3.375078, 2.336839], [4.375061, 0.831492, 2.3329], [5.813093, 3.358677, 2.409253], [2.907827, 1.678599, 4.685717], [4.357946, 4.198806, 4.748437], [5.813399, 1.674856, 4.743007], [7.271478, 4.200322, 4.743007], [4.358252, 2.514994, 7.118283], [5.816323, 5.040447, 7.118283], [1.458611, 2.515304, 7.10864], [2.908099, 5.035876, 7.123202], [5.824622, 3.35202, 9.503557], [4.363796, 0.837994, 9.501731], [2.900605, 3.352722, 9.505659], [1.454383, 0.847792, 9.505659], [1.454, 4.216618, 11.913868], [-0.017076, 1.66864, 11.913868], [4.363912, 4.195361, 11.845979], [2.926587, 1.667767, 11.908961]]}}, {"cell": "close-packed stack, one Ir in layer 2 from a fault", "k_mesh": [15, 15, 5], "energy_eV": -314707.8876377516, "stress_GPa": [[0.0585, -0.0326, -0.1726], [-0.0326, 0.0208, 0.0997], [-0.1726, 0.0997, -0.2802]], "total_site_moment_bohr_magnetons": 0.0, "start_made_by": "the ideal lattice", "start_angstrom": {"symbols": ["Au", "Au", "Au", "Au", "Ir", "Au", "Au", "Au", "Au", "Au", "Au", "Au", "Au", "Au", "Au", "Au", "Au", "Au", "Au", "Au", "Au", "Au", "Au", "Au"], "cell": [[5.815246, 0.0, 0.0], [2.907623, 5.036151, 0.0], [-1.453812, 0.839358, 14.244386]], "positions": [[0.0, 0.0, 0.0], [1.453812, 2.518075, 0.0], [2.907623, 0.0, 0.0], [4.361435, 2.518075, 0.0], [1.453812, 0.839358, 2.374064], [2.907623, 3.357434, 2.374064], [4.361435, 0.839358, 2.374064], [5.815246, 3.357434, 2.374064], [2.907623, 1.678717, 4.748129], [4.361435, 4.196792, 4.748129], [5.815246, 1.678717, 4.748129], [7.269058, 4.196792, 4.748129], [4.361435, 2.518075, 7.122193], [5.815246, 5.036151, 7.122193], [1.453812, 2.518075, 7.122193], [2.907623, 5.036151, 7.122193], [5.815246, 3.357434, 9.496257], [4.361435, 0.839358, 9.496257], [2.907623, 3.357434, 9.496257], [1.453812, 0.839358, 9.496257], [1.453812, 4.196792, 11.870322], [0.0, 1.678717, 11.870322], [4.361435, 4.196792, 11.870322], [2.907623, 1.678717, 11.870322]]}, "relaxed_by_dft_angstrom": {"symbols": ["Au", "Au", "Au", "Au", "Ir", "Au", "Au", "Au", "Au", "Au", "Au", "Au", "Au", "Au", "Au", "Au", "Au", "Au", "Au", "Au", "Au", "Au", "Au", "Au"], "cell": [[5.815246, 0.0, 0.0], [2.907623, 5.036151, 0.0], [-1.453812, 0.839358, 14.244386]], "positions": [[0.013107, 0.014475, 0.05763], [1.44783, 2.499487, 0.05763], [2.882681, 0.0144, 0.063913], [4.35657, 2.520884, -0.011447], [1.450713, 0.841147, 2.397806], [2.903107, 3.360041, 2.382561], [4.358658, 0.840054, 2.384724], [5.813256, 3.359491, 2.384724], [2.890539, 1.671558, 4.70032], [4.359092, 4.215167, 4.70032], [5.82857, 1.671025, 4.69913], [7.265951, 4.198586, 4.776492], [4.361498, 2.518038, 7.052097], [5.812251, 5.03788, 7.112796], [1.456354, 2.513688, 7.109473], [2.912693, 5.036142, 7.109473], [5.814212, 3.351058, 9.477457], [4.366439, 0.843442, 9.477457], [2.914913, 3.353225, 9.494679], [1.45609, 0.838043, 9.485733], [1.451283, 4.198252, 11.879191], [0.007399, 1.674444, 11.877979], [4.376893, 4.199106, 11.88686], [2.913349, 1.664172, 11.88686]]}}, {"cell": "close-packed stack, one Ir in layer 3 from a fault", "k_mesh": [15, 15, 5], "energy_eV": -314707.93147362076, "stress_GPa": [[0.0235, -0.0378, -0.1779], [-0.0378, -0.0201, 0.1027], [-0.1779, 0.1027, -0.1781]], "total_site_moment_bohr_magnetons": 0.0, "start_made_by": "the ideal lattice", "start_angstrom": {"symbols": ["Au", "Au", "Au", "Au", "Au", "Au", "Au", "Au", "Ir", "Au", "Au", "Au", "Au", "Au", "Au", "Au", "Au", "Au", "Au", "Au", "Au", "Au", "Au", "Au"], "cell": [[5.815246, 0.0, 0.0], [2.907623, 5.036151, 0.0], [-1.453812, 0.839358, 14.244386]], "positions": [[0.0, 0.0, 0.0], [1.453812, 2.518075, 0.0], [2.907623, 0.0, 0.0], [4.361435, 2.518075, 0.0], [1.453812, 0.839358, 2.374064], [2.907623, 3.357434, 2.374064], [4.361435, 0.839358, 2.374064], [5.815246, 3.357434, 2.374064], [2.907623, 1.678717, 4.748129], [4.361435, 4.196792, 4.748129], [5.815246, 1.678717, 4.748129], [7.269058, 4.196792, 4.748129], [4.361435, 2.518075, 7.122193], [5.815246, 5.036151, 7.122193], [1.453812, 2.518075, 7.122193], [2.907623, 5.036151, 7.122193], [5.815246, 3.357434, 9.496257], [4.361435, 0.839358, 9.496257], [2.907623, 3.357434, 9.496257], [1.453812, 0.839358, 9.496257], [1.453812, 4.196792, 11.870322], [0.0, 1.678717, 11.870322], [4.361435, 4.196792, 11.870322], [2.907623, 1.678717, 11.870322]]}, "relaxed_by_dft_angstrom": {"symbols": ["Au", "Au", "Au", "Au", "Au", "Au", "Au", "Au", "Ir", "Au", "Au", "Au", "Au", "Au", "Au", "Au", "Au", "Au", "Au", "Au", "Au", "Au", "Au", "Au"], "cell": [[5.815246, 0.0, 0.0], [2.907623, 5.036151, 0.0], [-1.453812, 0.839358, 14.244386]], "positions": [[-0.004757, 0.002747, 0.08019], [1.45147, 2.519428, 0.012008], [2.902494, 0.005177, 0.01376], [4.354386, 2.519929, 0.01376], [1.468374, 0.850395, 2.43779], [2.905347, 3.339304, 2.43779], [4.341467, 0.850887, 2.439749], [5.813564, 3.358405, 2.359365], [2.906235, 1.679518, 4.752687], [4.360151, 4.197534, 4.752246], [5.813804, 1.679639, 4.751376], [7.267538, 4.19758, 4.751376], [4.345124, 2.508167, 7.066842], [5.815671, 5.05523, 7.066842], [1.470564, 2.508403, 7.063777], [2.905696, 5.037263, 7.143032], [5.818113, 3.355779, 9.415963], [4.360354, 0.839982, 9.485339], [2.908734, 3.35077, 9.474979], [1.460138, 0.841728, 9.474979], [1.456268, 4.193361, 11.865619], [0.0042, 1.678305, 11.865619], [4.372198, 4.190578, 11.846695], [2.916318, 1.673696, 11.872081]]}}], "run_times": ["r²SCAN equation of state in the DFT code (1 atoms): 14 s on 16 vCPUs (Intel Xeon).", "vibrations with the learned potential PET-OMat (108 atoms): 68 s on 16 vCPUs (Intel Xeon).", "search for sites, and vibrations, with the learned potential PET-OMat (108 atoms): 82 s on 16 vCPUs (Intel Xeon).", "r²SCAN relaxation, 4 runs (24 to 108 atoms): 36 to 761 s each on 16 vCPUs (AMD EPYC, Intel Xeon).", "r²SCAN relaxation, 4 runs (24 atoms): 57 to 699 s each on 60 vCPUs (AMD EPYC).", "search for states of lower symmetry with the learned potential PET-OMat (24 atoms): 20 s on 16 vCPUs (AMD EPYC)."]}